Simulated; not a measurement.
{"formula": "V6Ga2C", "space_group": "I4/mmm", "property": "relaxed structure and formation energy", "method": {"name": "r²SCAN", "program": "dft", "known_error": "On magnetic metals in our tests, it missed measured formation enthalpies by 0.08 eV per atom and volumes by 2% on average. Its competing phases and elements may have used any of our builds. Put on one zero, their energies agreed within 0.13 meV per atom in nine of ten, but about one magnetic run in fifty ended in another state."}, "notes": ["A learned potential took the relaxation's first steps, and DFT finished it. No distortion of lower symmetry was looked for, except any that an order of spins or orbitals brings, so the crystal may be unstable against one.", "The hull is built from a list of measured and predicted phases of these elements, in the same method. Most of those were relaxed by a learned potential and then loosely by DFT, which in a few left the potential's cell as it was.", "In our tests the cohesive energies of 22 transition metals missed by 0.4 eV per atom on average, and a compound carries its elements' errors in proportion.", "The states at the Fermi level are averaged over about 0.1 eV.", "A label such as V1 counts that element's sites, in the structure's order.", "The formation energy is relative to bcc V, α-Ga and graphite.", "Our list of phases has no other structure of this formula, so none was compared."], "caution": "Some of these results are doubtful; see the notes after them.", "values": {"formation_energy_eV_per_atom": -0.34, "energy_above_hull_meV_per_atom": 62, "cohesive_energy_eV_per_atom": 4.93, "band_gap_eV": 0.0, "states_at_fermi_level_per_eV_per_atom": 0.42, "unenhanced_sommerfeld_coefficient_mJ_per_K2_per_mol_of_atoms": 1.0, "density_g_per_cm3": 6.59, "volume_Å3_per_atom": 12.81, "magnetic_order": "antiferromagnetic", "kind_of_order_is_decided_in_this_method": true, "net_moment_μB_per_formula_unit": 0.0, "dimensions_of_bonding": 3, "is_polar": false, "nearest_neighbours_Å": {"V–C": 1.98, "V–Ga": 2.68}, "neighbours": {"V1": "1 C at 1.98 Å, 9 V (4 at 2.53, 4 at 2.84 and 1 at 3.04 Å) and 4 Ga at 2.88 Å", "V2": "1 C at 2.04 Å, 8 V (2 at 2.53 and 6 at 2.84 to 2.89 Å) and 4 Ga at 2.68 Å", "Ga": "12 V (8 at 2.68 and 4 at 2.88 Å) [cuboctahedron]", "C": "6 V (2 at 1.98 and 4 at 2.04 Å) [CV₆ octahedron]"}, "shortest_distances_of_other_pairs_Å": {"Ga–Ga": 3.5}, "lowest_mixture_of_other_formulas": [{"formula": "V3Ga", "space_group": "Fm-3m", "share_of_atoms": 0.593, "formation_energy_eV_per_atom": -0.278, "structure_is_from": "our own calculations"}, {"formula": "V2GaC", "space_group": "P6_3/mmc", "share_of_atoms": 0.296, "formation_energy_eV_per_atom": -0.586, "structure_is_from": "the Materials Project"}, {"formula": "V2C", "space_group": "Pnma", "share_of_atoms": 0.111, "formation_energy_eV_per_atom": -0.572, "structure_is_by_analogy": true}], "energy_above_that_mixture_meV_per_atom": 62}, "structure": {"cell": {"a": 5.741, "c": 6.994}, "sites": [["V", "4e", 0, 0, 0.2824], ["V", "8h", 0.2516, 0.2516, 0], ["Ga", "4d", 0, 0.5, 0.25], ["C", "2a", 0, 0, 0]], "relaxed_in": "r²SCAN", "before_relaxation": {"source": "a calculated one from the Alexandria database", "space_group": "Immm", "cell": {"a": 5.731, "b": 5.857, "c": 6.966}, "sites": [["V", "4i", 0, 0, 0.2847], ["V", "8n", 0.2518, 0.247, 0], ["Ga", "4j", 0.5, 0, 0.2547], ["C", "2a", 0, 0, 0]]}}, "notes_on_the_results": {"notes": ["The crystal's relaxation began in space group Immm with 9 atoms in the primitive cell, and ended within 0.03 Å of the higher symmetry of space group I4/mmm.", "The V₂C in the mixture lies 9 meV per atom below a measured form, which is in space group Pbcn (COD 1533881).", "DFT often gives a metal weak moments that the real one lacks, so this one's may not be real."]}, "run_times": {"relaxation_and_ground_state": ["The learned potential PET-OMat, first guess at the structure, which DFT may not use (9 atoms): 9 s on 4 vCPUs (AMD EPYC).", "r²SCAN single point, 10 runs (9 atoms): from 8 s (288 k-points, light settings) to 27 s (288 k-points, spin-polarised, light settings) on 4 vCPUs (AMD EPYC), summing to 3.1 min.", "r²SCAN single point, 2 runs (18 atoms, 144 k-points, spin-polarised, light settings): 14 to 15 s each on 16 vCPUs (AMD EPYC).", "r²SCAN relaxation, 5 runs (9 atoms): from 11 s (7×7×7 k-mesh, 9 steps) to 24 s (9×9×9 k-mesh, spin-polarised, 4 steps) on 16 vCPUs (AMD EPYC), summing to 87 s.", "r²SCAN single point with band energies (9 atoms, 9×9×9 k-mesh, bands at 476 k-points, spin-polarised): 27 s on 16 vCPUs (AMD EPYC).", "Together these used 51 vCPU-minutes."]}}